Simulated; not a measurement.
{"formula": "Ce2SiCl2", "space_group": "R-3m", "property": "orbital make-up of the electronic states", "method": {"name": "r²SCAN+rVV10, with Löwdin's projections of the states", "program": "our DFT code", "known_error": "In our tests on 61 crystals, our DFT code and VASP agreed within 0.05 eV on a centre and 1 point on a share nine times in ten, but another choice of orbitals often changes a share by 10 to 60% of itself, and typically moves a centre by 0.1 eV, or by 0.3 for an early metal's d and 0.7 for a metal's p."}, "notes": ["Our DFT code projects the states on free atoms' orbitals, made orthogonal by Löwdin's method, and our own script averages over energy, so counts and shares are approximate.", "A shell's centre is the mean energy of the middle 80% of its filled states, over all its element's atoms, and its marks are the means around their 10% and 90% points. Its count includes its share of the bonds, so a formally empty shell has one too.", "Energies are from the valence-band top, and states are counted down to −12 eV, or −17 for Ce 5d, Si 3p and Cl 3p. A shell may have gaps between its marks, so its centre is a mean and needn't be a level. Weight in a distant band can pull a mark far out, and the centre too.", "The shares of the highest filled and the lowest empty state are means over any states that are degenerate with them. Those within 0.3 eV can differ, since a flatter band nearby can outweigh that state.", "The rest of the states lies in shells that aren't named, such as most elements' outer s, or in no orbital, as between the atoms. Most metals' empty p shells aren't projected on, so their neighbours' counts and shares take in part of that weight.", "The d shell of Ce is wide enough to take in part of the neighbours' states, so its weight in the filled states can be too high.", "These states are calculated without spin–orbit coupling, which would split Ce 4f.", "The remaining notes are on the crystal's structure and ground state.", "r²SCAN leaves the 4f electron of trivalent Ce at the Fermi level, which can make an insulator a metal. A partly filled 4f shell has several states in r²SCAN, and a calculation can end in one that is up to 0.1 eV per atom above the lowest.", "Beside the open 4f shell of trivalent Ce, Eu or Yb, the gap in r²SCAN+rVV10 usually opens at the 4f levels, and was 4 to 8 times too narrow in our tests on five oxides.", "r²SCAN+rVV10 can choose the wrong magnetic order, or give one to a crystal that really has none."], "structure": {"cell": {"a": 4.281, "c": 27.849}, "sites": [["Ce", "6c", 0, 0, 0.3946], ["Si", "3a", 0, 0, 0], ["Cl", "6c", 0, 0, 0.2164]], "relaxed_in": "r²SCAN+rVV10", "starting_structure": "a calculated one, made by putting other elements into a structure from the Materials Project or the Crystallography Open Database and relaxing it with the learned potential PET-OMat"}, "values": {"filled_shells": {"Ce 5d": {"electrons_per_atom": 1.8, "centre_eV": -2.76, "lower_mark_eV": null, "upper_mark_eV": -0.6}, "Ce 4f": {"electrons_per_atom": 1.2, "centre_eV": -0.12, "lower_mark_eV": -1.3, "upper_mark_eV": 0.0}, "Si 3p": {"electrons_per_atom": 3.1, "centre_eV": -1.07, "lower_mark_eV": -1.5, "upper_mark_eV": -0.6}, "Cl 3p": {"electrons_per_atom": 5.4, "centre_eV": -5.04, "lower_mark_eV": -5.6, "upper_mark_eV": -4.6}}, "shares_within_0.3_eV_of_the_valence_band_top_percent": {"Ce 4f": 97, "Ce 5d": 2, "Si 3p": 1}, "shares_within_0.3_eV_of_the_conduction_band_bottom_percent": {"Ce 5d": 76, "Ce 4f": 14, "Cl 3p": 4, "Si 3p": 3, "the rest": 3}, "shares_of_the_highest_filled_state_percent": {"Ce 4f": 99}, "shares_of_the_lowest_empty_state_percent": {"Ce 5d": 85, "Ce 4f": 7, "Cl 3p": 5, "the rest": 3}}, "ground_state": {"method": "r²SCAN+rVV10", "program": "our DFT code", "energy_above_hull_meV_per_atom": 19, "magnetic_order": "antiferromagnetic"}, "notes_on_the_results": {"notes": ["Part of Ce 5d lies far down, among the s bands, which pull its lower mark down to −7.2 eV, so that isn't given as a value."]}, "run_times": {"this_property": ["Our DFT code, r²SCAN+rVV10 single point with density of states (10 atoms, 112 k-points, 624-point k-mesh for the density of states, spin-polarised): 3.2 min on 16 vCPUs (Intel Xeon)."]}}